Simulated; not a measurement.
{"material": "amorphous SiO₂/largely crystalline HfO₂ with an oxide layer of 75% Ba and 25% Eu", "family": "dipole layers between amorphous silica and largely crystalline hafnia", "design": {"dopant": "Eu", "codopant": "Ba", "share": 75}, "added_cations_1e14_per_cm2": {"Ba": 5.44, "Eu": 1.81}, "method": "Learned potentials made this structure. NEP89 quenched the two films, and PET-MAD relaxed them, and then, with every mass set to 25 u, melted the middle of the stack at 5000 K, held it at 3200 K for 4.5 ps, cooled it to 1400 K in 9 ps and then to 100 K, and relaxed it. r²SCAN in VASP at 420 eV (PAW, Γ point, dipole correction) then relaxed it for up to 12 steps, towards 0.12 eV/Å. Atoms tagged 0 stayed where the potentials put them, and those tagged 2 moved as one body. A threshold shift is the vacuum step of a blank, which is the same stack with a layer of HfO₂, less this stack's. The learned potential is poor for open 4f shells, so it melted Y in place of Eu, and only the DFT relaxation tells the two apart. There Eu is trivalent, with its 4f electrons held in the core, so their levels are left out of the gap. Our DFT code has no PAW file of Eu, Gd or Yb with 4f in the core, so VASP calculated these cells. The undoped ones are our DFT code's.", "check_against_measurements": "This method missed its check: for six elements, differences between mean shifts were 0.32 V off, where 0.25 was allowed and predicting no change gives 0.44. That supports a large change's direction, and not its size. The other quantities are unchecked. No measured shift was compared for Ba. No measured shift was compared for Eu.", "limits": "There is no silicon channel, gate metal or fixed charge, and the layer was put at the interface by hand. The potentials have no explicit long-range electrostatics. PET-MAD's energies favour large dipoles more than r²SCAN's do, so it probably exaggerates differences between layers. The slab's free faces can set its gap. The melt's height is fixed by an assumed volume for each oxide, which the added thickness mostly repeats.", "note": "This is one small glass. Its step scatters from glass to glass by 0.6 to 1.2 V, depending on the layer, so only the mean of many is a prediction. A state's shares are of its weight inside VASP's PAW spheres, and another division would give other shares.", "zero_of_the_shifts": "The blank only adds HfO₂ to HfO₂, which should shift nothing, yet its vacuum step lies 0.26 ± 0.05 V from that of the stack with no layer, for an unknown cause. So the zero of these shifts is unsure by about that much, and those from the blank were mostly more negative than the measured ones.", "threshold_shift_of_all_cells_V": {"mean": -1.198, "standard_error": 0.086, "cells": 127, "mean_from_the_stack_with_no_layer": -0.934}, "r2SCAN": {"vacuum_step_hafnia_less_silica_eV": 1.754, "slab_gap_eV": 1.145, "highest_filled_state_shares": {"O": 0.91, "Si": 0.0, "Hf": 0.06, "Ba": 0.01, "Eu": 0.02}, "lowest_empty_state_shares": {"O": 0.64, "Si": 0.36, "Hf": 0.0, "Ba": 0.0, "Eu": 0.0}, "threshold_shift_V": -2.983, "largest_force_left_eV_per_angstrom": 0.238, "dopants": {"Ba": {"effective_coordination_number": 4.31, "oxygen_bond_angstrom": 2.596, "share_of_its_oxygens_on_Si": 0.38, "share_of_its_oxygens_on_Hf": 0.58}, "Eu": {"effective_coordination_number": 4.84, "oxygen_bond_angstrom": 2.257, "share_of_its_oxygens_on_Si": 0.22, "share_of_its_oxygens_on_Hf": 0.67}}, "Si_O_Si_bridges": 43, "oxygens_on_one_Si": 9, "O_O_bonds": 0}, "structure_from_the_learned_potentials": {"cell_angstrom": [10.5, 10.5, 30.0], "elements": "O Si O O Si Si O O O O O Si O Si O Si O O Si O O O O Si Si O Si O Si O Si O O O Si Si O O Si O O O Si O Si O Si Si Si O O O Si Si O O O Si O O O O O O O Si O O O O O O O O O Hf Hf O O O O O O O O Hf O O O O O O O Hf O O O O O O Hf Hf O O O O Hf O Hf Hf O O O Hf Hf O O O O Hf O O O Hf O Hf O O O Hf Hf Hf O Hf O Hf O Hf Hf Hf Hf O O Hf O Ba Ba O Eu Ba O Ba Ba O O O O O Ba O Eu", "tags": "10000011001001100010110110111100101010111001000100110000111000100000101021221112222212211222121221111221111112211112122111212222222222111122111111111111111111111", "positions_angstrom": [[8.314, 9.426, 9.804], [5.124, 1.172, 6.399], [5.323, 3.706, 8.737], [8.865, 1.651, 6.102], [7.66, 2.62, 6.621], [10.136, 1.412, 7.072], [7.572, 2.39, 12.854], [3.704, 0.406, 10.705], [8.237, 4.099, 6.368], [4.528, 6.225, 8.743], [7.685, 8.011, 12.051], [8.641, 9.618, 8.229], [7.549, 8.554, 5.377], [4.837, 0.115, 11.97], [0.96, 4.975, 14.751], [0.167, 6.698, 8.763], [8.772, 8.165, 7.527], [3.753, 8.69, 9.204], [3.458, 10.247, 9.315], [9.89, 0.076, 7.95], [8.644, 3.353, 10.284], [5.653, 4.099, 12.228], [0.75, 8.021, 7.967], [0.723, 6.834, 11.677], [0.848, 1.916, 12.032], [2.434, 0.303, 8.262], [7.166, 8.817, 10.818], [8.844, 4.534, 13.835], [1.944, 4.266, 10.93], [3.262, 4.228, 10.037], [5.025, 7.752, 8.787], [9.002, 6.321, 5.558], [6.124, 2.0, 10.505], [10.246, 2.674, 8.1], [8.869, 2.87, 13.728], [6.013, 2.256, 8.934], [2.082, 3.038, 11.998], [3.163, 4.462, 7.339], [10.032, 2.886, 9.751], [0.554, 4.093, 10.186], [6.115, 9.988, 11.244], [3.552, 1.296, 6.018], [1.809, 5.321, 7.037], [4.133, 9.598, 12.987], [9.44, 5.14, 6.587], [1.423, 5.681, 8.59], [2.34, 0.419, 6.653], [10.084, 5.587, 14.252], [8.935, 7.883, 5.918], [7.305, 10.165, 7.504], [1.413, 0.656, 12.821], [10.175, 2.604, 12.839], [4.047, 4.688, 8.731], [1.264, 8.144, 6.418], [5.156, 1.198, 8.037], [0.493, 4.634, 6.317], [6.213, 7.827, 9.863], [6.158, 2.613, 12.071], [1.468, 8.24, 11.744], [9.471, 5.82, 8.064], [0.996, 1.225, 6.247], [10.416, 8.448, 5.514], [1.909, 5.702, 11.694], [2.024, 6.709, 6.171], [6.22, 2.295, 5.909], [6.49, 9.203, 6.456], [7.465, 2.416, 8.225], [5.609, 8.139, 7.311], [10.31, 6.904, 10.308], [2.268, 9.375, 6.13], [0.309, 1.607, 10.519], [5.518, 10.246, 5.721], [4.285, 5.037, 24.573], [0.178, 5.009, 21.007], [6.77, 10.286, 22.805], [8.244, 3.286, 24.192], [9.409, 6.594, 20.246], [5.411, 8.567, 20.864], [1.748, 8.684, 14.814], [1.52, 3.283, 22.806], [4.287, 8.535, 24.57], [6.767, 3.287, 22.81], [9.492, 3.295, 22.605], [4.288, 1.536, 24.57], [10.396, 7.134, 18.584], [5.655, 5.037, 23.1], [4.245, 10.288, 22.613], [2.782, 3.346, 19.117], [5.571, 3.203, 18.818], [1.52, 6.783, 22.809], [1.845, 1.531, 24.62], [9.54, 1.538, 24.558], [0.04, 10.366, 18.843], [0.406, 5.034, 23.092], [1.58, 1.356, 17.095], [7.099, 8.538, 24.621], [1.844, 5.031, 24.622], [0.274, 1.516, 20.938], [2.886, 8.614, 20.902], [5.506, 1.528, 20.97], [1.605, 1.591, 19.108], [0.409, 8.532, 23.089], [4.241, 6.788, 22.614], [4.914, 5.031, 20.919], [7.763, 7.388, 19.671], [2.077, 8.197, 17.479], [6.761, 1.409, 19.154], [2.597, 10.235, 19.057], [6.4, 8.56, 18.87], [0.41, 1.532, 23.089], [7.1, 1.535, 24.62], [5.25, 10.451, 18.864], [8.559, 4.807, 19.567], [9.406, 10.445, 20.462], [4.237, 3.131, 20.46], [1.845, 8.534, 24.62], [3.651, 4.823, 16.604], [6.769, 6.786, 22.81], [1.522, 10.284, 22.804], [1.513, 8.423, 19.374], [8.242, 1.786, 20.499], [2.37, 6.532, 19.656], [9.538, 5.039, 24.566], [9.586, 3.348, 20.424], [9.54, 8.535, 24.561], [8.246, 6.784, 24.193], [4.24, 3.292, 22.615], [9.492, 6.787, 22.604], [7.098, 5.036, 24.623], [2.99, 3.282, 24.199], [8.246, 10.285, 24.19], [5.657, 1.536, 23.098], [9.495, 10.287, 22.604], [2.992, 10.282, 24.196], [10.434, 8.551, 20.888], [5.133, 5.023, 17.807], [2.974, 1.519, 20.776], [4.068, 6.895, 20.54], [2.992, 6.782, 24.199], [5.658, 8.537, 23.098], [4.019, 10.307, 20.529], [6.216, 8.737, 16.938], [7.897, 1.809, 17.644], [2.147, 9.399, 13.15], [7.744, 10.046, 19.43], [3.458, 4.418, 14.228], [7.479, 8.38, 14.925], [6.415, 5.268, 16.475], [9.833, 1.007, 16.869], [3.611, 10.008, 16.733], [9.447, 6.554, 15.38], [8.515, 4.27, 16.985], [7.766, 5.44, 11.3], [9.028, 2.263, 15.171], [5.061, 6.848, 18.752], [10.47, 2.875, 18.68], [5.116, 1.497, 12.74], [9.438, 9.611, 15.962], [1.466, 5.007, 17.808], [10.183, 6.478, 12.843], [0.26, 8.065, 16.383]]}, "structure_after_r2SCAN": {"cell_angstrom": [10.5, 10.5, 30.0], "elements": "O Si O O Si Si O O O O O Si O Si O Si O O Si O O O O Si Si O Si O Si O Si O O O Si Si O O Si O O O Si O Si O Si Si Si O O O Si Si O O O Si O O O O O O O Si O O O O O O O O O Hf Hf O O O O O O O O Hf O O O O O O O Hf O O O O O O Hf Hf O O O O Hf O Hf Hf O O O Hf Hf O O O O Hf O O O Hf O Hf O O O Hf Hf Hf O Hf O Hf O Hf Hf Hf Hf O O Hf O Ba Ba O Eu Ba O Ba Ba O O O O O Ba O Eu", "tags": "10000011001001100010110110111100101010111001000100110000111000100000101021221112222212211222121221111221111112211112122111212222222222111122111111111111111111111", "positions_angstrom": [[8.308, 9.438, 9.801], [5.124, 1.172, 6.399], [5.323, 3.706, 8.737], [8.865, 1.651, 6.102], [7.66, 2.62, 6.621], [10.136, 1.412, 7.072], [7.526, 2.319, 12.816], [3.686, 0.362, 10.751], [8.237, 4.099, 6.368], [4.528, 6.225, 8.743], [7.682, 7.93, 12.019], [8.641, 9.618, 8.229], [7.549, 8.554, 5.377], [4.828, 0.049, 12.015], [1.001, 4.79, 14.501], [0.167, 6.698, 8.763], [8.772, 8.165, 7.527], [3.753, 8.69, 9.204], [3.356, 10.205, 9.384], [9.89, 0.076, 7.95], [8.634, 3.274, 10.286], [5.629, 4.071, 12.217], [0.75, 8.021, 7.967], [0.71, 6.856, 11.67], [0.87, 1.874, 12.031], [2.434, 0.303, 8.262], [7.169, 8.802, 10.832], [8.874, 4.449, 13.623], [1.926, 4.282, 10.937], [3.228, 4.204, 10.007], [5.025, 7.752, 8.787], [9.002, 6.321, 5.558], [6.08, 1.982, 10.497], [10.246, 2.674, 8.1], [8.827, 2.787, 13.689], [6.013, 2.256, 8.934], [2.038, 3.06, 12.008], [3.163, 4.462, 7.339], [10.048, 2.872, 9.764], [0.525, 4.112, 10.195], [6.107, 9.966, 11.257], [3.552, 1.296, 6.018], [1.809, 5.321, 7.037], [4.131, 9.508, 13.01], [9.44, 5.14, 6.587], [1.423, 5.681, 8.59], [2.34, 0.419, 6.653], [10.104, 5.45, 14.17], [8.935, 7.883, 5.918], [7.305, 10.165, 7.504], [1.55, 0.632, 12.749], [10.13, 2.347, 12.861], [4.047, 4.688, 8.731], [1.264, 8.144, 6.418], [5.156, 1.198, 8.037], [0.493, 4.634, 6.317], [6.222, 7.844, 9.834], [6.111, 2.575, 12.072], [1.433, 8.277, 11.728], [9.471, 5.82, 8.064], [0.996, 1.225, 6.247], [10.416, 8.448, 5.514], [1.918, 5.754, 11.612], [2.024, 6.709, 6.171], [6.22, 2.295, 5.909], [6.49, 9.203, 6.456], [7.465, 2.416, 8.225], [5.609, 8.139, 7.311], [10.297, 6.924, 10.294], [2.268, 9.375, 6.13], [0.369, 1.604, 10.487], [5.518, 10.246, 5.721], [3.98, 5.086, 24.586], [-0.112, 5.051, 21.021], [6.465, 10.335, 22.818], [7.94, 3.335, 24.205], [9.135, 6.629, 20.296], [5.119, 8.625, 20.893], [1.606, 8.706, 14.814], [1.215, 3.332, 22.819], [3.982, 8.584, 24.582], [6.462, 3.336, 22.823], [9.187, 3.344, 22.618], [3.983, 1.585, 24.583], [10.118, 7.152, 18.616], [5.35, 5.086, 23.113], [3.94, 10.337, 22.626], [2.502, 3.352, 19.13], [5.325, 3.288, 18.864], [1.215, 6.832, 22.822], [1.54, 1.58, 24.633], [9.235, 1.587, 24.571], [-0.249, 10.357, 18.889], [0.101, 5.082, 23.104], [1.282, 1.341, 17.129], [6.794, 8.586, 24.634], [1.539, 5.08, 24.634], [-0.026, 1.55, 20.946], [2.596, 8.666, 20.928], [5.205, 1.59, 20.979], [1.315, 1.625, 19.142], [0.104, 8.581, 23.102], [3.936, 6.837, 22.627], [4.606, 5.08, 20.901], [7.494, 7.452, 19.752], [1.85, 8.227, 17.548], [6.465, 1.459, 19.19], [2.296, 10.278, 19.105], [6.132, 8.624, 18.978], [0.105, 1.581, 23.102], [6.795, 1.584, 24.633], [4.964, 10.502, 18.916], [8.26, 4.847, 19.611], [9.12, 10.489, 20.504], [3.946, 3.178, 20.49], [1.54, 8.583, 24.633], [3.542, 4.914, 16.713], [6.464, 6.835, 22.823], [1.217, 10.333, 22.816], [1.226, 8.474, 19.429], [7.964, 1.841, 20.48], [2.07, 6.576, 19.713], [9.233, 5.087, 24.579], [9.302, 3.396, 20.467], [9.235, 8.584, 24.574], [7.941, 6.833, 24.206], [3.935, 3.34, 22.628], [9.188, 6.836, 22.617], [6.793, 5.085, 24.636], [2.685, 3.331, 24.212], [7.941, 10.334, 24.203], [5.352, 1.584, 23.111], [9.191, 10.336, 22.617], [2.687, 10.331, 24.209], [10.149, 8.59, 20.911], [5.009, 5.14, 17.923], [2.676, 1.567, 20.797], [3.765, 6.949, 20.584], [2.687, 6.831, 24.212], [5.353, 8.586, 23.111], [3.716, 10.362, 20.57], [5.935, 8.755, 17.032], [7.525, 1.833, 17.609], [2.141, 9.357, 13.178], [7.468, 10.117, 19.448], [3.44, 4.213, 14.414], [7.119, 7.936, 15.196], [6.308, 5.478, 16.588], [9.484, 0.916, 16.911], [3.389, 10.016, 16.827], [9.468, 6.277, 15.394], [8.341, 4.219, 17.062], [7.764, 5.408, 11.323], [8.898, 2.314, 15.18], [4.786, 6.931, 18.814], [10.196, 2.926, 18.714], [5.07, 1.459, 12.744], [9.083, 9.482, 15.99], [1.274, 5.065, 17.897], [10.193, 6.469, 12.841], [0.034, 8.011, 16.408]]}, "run_times": ["melt and quench of 2 cells with the learned potential PET-MAD, 64 runs (161 atoms): 1,944 to 5,264 s each on 4 vCPUs (AMD EPYC, Intel Xeon).", "r²SCAN relaxation in VASP, 128 runs (161 atoms): 1,142 to 6,429 s each on 16 vCPUs (AMD EPYC, Intel Xeon).", "HSE06 single point in VASP, 4 runs (161 atoms): 1,401 to 2,580 s each on 16 vCPUs (AMD EPYC)."]}